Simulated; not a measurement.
{"fragment": "CH3O", "formula": "CH3O", "covered_by": "CO*, 10 in the cell, or 9.4 a nm²", "face": "Rh(211)", "about": "Part of a network of reactions for the thermal atomic layer deposition of Rh on itself. The slab was cut from the crystal at rev-vdW-DF2's lattice (a = 3.811 Å), and is 8.4 Å thick, with its lowest 50% of atoms held. It has (111) terraces three atoms wide, between (100) steps. In rev-vdW-DF2's tests of this slab with Cl, CO and an adatom, a finer k-mesh than the energies' moved an energy of adsorption by up to 0.02 eV (1.3%), a wider cell (where the site was the same) by 0.006 eV (0.4%), and more held layers by 0.03 eV (1.7%), where the percentages are of those energies' mean size. The clean slab has no moment in rev-vdW-DF2, but r²SCAN+rVV10 has a magnetic state that is 2 meV an atom lower, which isn't used.", "method": "Plane-wave PAW DFT in our DFT code. rev-vdW-DF2 made the structures and vibrations, from starts that learned potentials proposed, and r²SCAN+rVV10, optB88-vdW and RPBE are single points on those structures. optB88-vdW is close kin to rev-vdW-DF2, so their agreement shows little. RPBE has no dispersion, so it binds large fragments too weakly, to the slab and to each other. A star marks what is adsorbed. Energies are electronic, with no zero-point energy unless they say so. PET-MAD ran with D3 dispersion. The slab is Rh72, with its lowest 36 atoms held, in a cell of 1.07 nm² by 25 Å, with a dipole correction. Its k-mesh is 2×2 shifted for structures and 3×3 for energies, which are extrapolated from a Gaussian smearing of 0.2 eV. Each energy had a search for lower electronic states. rev-vdW-DF2's also tested for a magnet, and the other methods have spin only where it found one. In a bond or a structure the slab's atoms are marked (s) and the layer's (l), and z is from the slab's highest atom under the layer alone. Atoms count as bonded within 1.22 times the sum of their covalent radii plus 0.1 Å, and hollows of different stacking aren't told apart. Wavenumbers are with the slab held still, so by the reduced mass the stretch of a bond to one of its atoms is too low, by up to about half where that atom is much the lighter. The layer is held still too, so the stretch of a heavy atom's bond to one of its light atoms can be several times too low. The layer's copies are spectators, and whatever the equation names is added to them. Every structure has that same count, which stay whole on the slab but are arranged anew, and its energy is taken against the layer alone, as its own search arranged it, which needn't be the lowest way. What is added can squeeze the spectators into the rest of a small cell, which can cost more than on a wide face at this coverage. Only a metal atom that is added, bare or in a complex, may bond to spectators, and not if one of its ligands is their like. Any other bond to one counts as another species, and so as another step. Whether such a layer would form, or last at a process's temperature, isn't tested here.", "the_layer_alone_in_rev-vdW-DF2": {"copies_by_their_bonds": {"C to 2 Rh": 7, "C to 1 Rh": 2, "C to 3 Rh": 1}}, "known_errors": ["Against 9 binding energies of H, O and small molecules on Ru, Rh and Ir, derived from measurements, the mean absolute error was 0.33 eV (29% of the mean size) in rev-vdW-DF2, 0.49 (43%) in r²SCAN+rVV10, 0.33 (29%) in optB88-vdW and 0.29 (25%) in RPBE. In rev-vdW-DF2, all of them were too strong. RPBE's error is mostly that of NH₃ and two alkanes, which it binds too weakly or not at all. In rev-vdW-DF2, 7 differences between them of over 0.2 eV (0.61 on average) were 25% off, and 100% had the right sign. So rev-vdW-DF2 missed our pass mark (0.2 eV and 25%, with differences under 50% off and 85% right in sign). Trends between faces are barely tested. No measured case had a halogen, a precursor or a large ligand, or was on Mo or a compound.", "That check is of clean faces. Among spectators only two values were checked, water's binding among O on Ru and CO's barrier to burning among O on Rh (with 0.44 of a layer, against the measured 0.5), and the mean absolute error was 0.18 eV (20% of the mean size) in rev-vdW-DF2, 0.33 (37%) in r²SCAN+rVV10, 0.18 (21%) in optB88-vdW and 0.27 (30%) in RPBE. These are too few for a pass.", "A lower arrangement may exist. A fragment that is no step's reactant has seldom had such a start.", "Of 161 random states and tops on covered faces, a search twice as long from another seed found one lower by over 0.1 eV for 29 (18%), by 1.12 eV at most, and only a higher one for 25. It found one for 1 of the 2 that had none.", "In 14 random cases with no spin in the narrower cells, VASP's r²SCAN+rVV10 gave the saddles' heights over their two ends within 0.008 eV of this program's on average (1.0% of their mean size), and 0.04 eV at worst."], "search": "The learned potential PET-MAD relaxed 68 starts, and then 32 changes to the lowest. Some were set aside, as it broke up (1 start); it bonded to a spectator (1 start). Another learned potential relaxed the lowest again. DFT relaxed 5 of the proposed structures.", "reaction": "CH4(g) + H2O(g) → CH3O* + 1.5 H2(g)", "its_energy_eV": {"covered": {"rev-vdW-DF2": 0.97, "r²SCAN+rVV10": 0.95, "optB88-vdW": 0.95, "RPBE": 2.2, "range": "1.25 eV, 99% of their mean size (0.02 eV without RPBE)", "signs": "agree"}, "clean": {"rev-vdW-DF2": 0.4, "r²SCAN+rVV10": 0.38, "optB88-vdW": 0.31, "RPBE": 1.11}}, "rise_from_the_clean_face_eV": {"rev-vdW-DF2": 0.57, "r²SCAN+rVV10": 0.57, "optB88-vdW": 0.64, "RPBE": 1.1, "range": "0.53 eV, 74% of their mean size (0.07 eV without RPBE)", "signs": "agree"}, "in_rev-vdW-DF2": {"bonded": "O to 2 Rh", "bonded_on_the_clean_face": "O to 2 Rh", "bonds_to_the_slab_Å": {"O5–Rh(s)": [2.04, 2.04]}, "own_bonds_Å": {"C1–H2": 1.1, "C1–H3": 1.1, "C1–H4": 1.1, "C1–O5": 1.44}, "bader_charge_e": -0.28, "bader_charges_e": {"C1": 0.45, "H2": 0.06, "H3": 0.06, "H4": 0.06, "O5": -0.92}, "work_function_eV": {"the_layer_alone": 6.87, "with_it": 6.54}, "wavenumbers_cm-1": "128 190 214 219 351 411 952 1109 1124 1408 1415 1417 2950 3034 3039", "to_the_nearest_spectators_Å": ["H3–O(l) 2.58", "H4–O(l) 2.60", "H2–O(l) 2.61"], "structure_Å": "C1 0.00 0.00 2.65; H2 -0.65 -0.80 3.04; H3 -0.36 0.98 2.99; H4 1.03 -0.15 3.00; O5 0.02 0.02 1.22; Rh(s) -1.57 0.23 -0.05; Rh(s) 0.54 -1.49 -0.05; O(l) 0.65 3.08 1.88; O(l) 2.91 1.27 1.89; O(l) -2.20 -2.72 2.21"}, "run_times": ["a search for a fragment's layers with the learned potential PET-MAD (116 atoms): 4,606 s on 16 vCPUs (AMD EPYC).", "anneals by molecular dynamics, and relaxations with a learned potential, and not DFT (92 atoms): 106 s on one shared H100.", "relaxations with a learned potential, and not DFT, 2 runs (92 to 97 atoms): 2 to 3 s each on one shared H100.", "rev-vdW-DF2 relaxation of a slab in our DFT code, 9 runs (92 to 97 atoms): 109 to 655 s each on 16 vCPUs (AMD EPYC, Intel Xeon).", "rev-vdW-DF2 single point on a slab in our DFT code, with a search for lower electronic states, 3 runs (92 to 97 atoms): 31 to 668 s each on 16 vCPUs (AMD EPYC).", "a search for a fragment's poses with the learned potential PET-MAD (77 atoms): 242 s on 16 vCPUs (Intel Xeon).", "a search for a fragment's poses among spectators with the learned potential PET-MAD (97 atoms): 454 s on 16 vCPUs (AMD EPYC).", "r²SCAN+rVV10 single point on a slab in our DFT code, with a search for lower electronic states, 2 runs (92 to 97 atoms): 217 to 409 s each on 16 vCPUs (AMD EPYC, Intel Xeon).", "optB88-vdW single point on a slab in our DFT code, with a search for lower electronic states, 2 runs (92 to 97 atoms): 74 to 137 s each on 16 vCPUs (AMD EPYC, Intel Xeon).", "RPBE single point on a slab in our DFT code, with a search for lower electronic states, 2 runs (92 to 97 atoms): 92 to 140 s each on 16 vCPUs (AMD EPYC, Intel Xeon).", "rev-vdW-DF2 force constants of an adsorbate by finite differences in our DFT code (97 atoms): 556 s on 16 vCPUs (AMD EPYC)."]}